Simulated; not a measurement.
{"series": "Ions by the loss of Br from WCl2Brₙ, in the gas", "what_changes": "the number of Br ligands, n", "about": "These values are gathered from the members' own records, and the series may have further members that aren't given here. A pair of members is compared in the methods that have both. The methods disagree on it if two put it in opposite orders, each by more than any stated margin, and it's otherwise too close to tell if one is within that margin. Signs are counted likewise. A percentage is null where the mean size is within the margin. Agreement between methods doesn't show that they're right.", "quantities": [{"quantity": "the threshold at 0 K of dissociative attachment, with the electron on what is lost, in eV", "methods_and_checks": ["A threshold is the least energy that an electron has to bring for the parts at rest, with no barrier or resonance calculated, and a negative one means that the step gives out energy. Single points in PySCF, in a triple-zeta basis with diffuse functions (quadruple zeta for CCSD(T)), on ωB97X-D3(BJ) structures, with a shared spin–orbit shift and, unless the value is vertical, zero-point energy. A member may never have been made. Each ion has the lowest form that any start reached. Other isomers weren't searched for, and may lie lower. Thresholds of attachment aren't checked against measurements."], "members": [{"member": "e⁻ + WCl2Br → WCl2 + Br⁻", "note": "The triplet of WCl2 lies too close to its quintet to be sure of its spin.", "ωB97M-V": 0.51, "PBE0-D3(BJ)": 0.56, "r²SCAN-D4": 0.58, "B2GP-PLYP-D3(BJ)": 0.69, "CCSD(T)": 0.49}, {"member": "e⁻ + WCl2Br2 → WCl2Br + Br⁻", "ωB97M-V": -0.11, "PBE0-D3(BJ)": 0.01, "r²SCAN-D4": 0.13, "B2GP-PLYP-D3(BJ)": 0.17, "CCSD(T)": -0.11}, {"member": "e⁻ + WCl2Br3 → WCl2Br2 + Br⁻", "ωB97M-V": -1.37, "PBE0-D3(BJ)": -1.14, "r²SCAN-D4": -1.08, "B2GP-PLYP-D3(BJ)": -0.94, "CCSD(T)": -1.21}], "agreement": {"margin": 0.05, "all methods": {"on_each_member's_sign": {"agree": 2, "disagree": 1}, "on_each_pair's_order": {"agree": 3, "disagree": 0}}, "PBE0-D3(BJ) against ωB97M-V": {"on_each_member's_sign": {"agree": 2, "disagree": 0, "too_close_to_tell": 1}, "on_each_pair's_order": {"agree": 3, "disagree": 0}, "mean_difference": 0.133, "mean_absolute_difference_as_percent_of_the_mean_size": 20.1, "mean_absolute_difference_in_changes_between_members_as_percent_of_their_mean_size": 9.6}, "r²SCAN-D4 against ωB97M-V": {"on_each_member's_sign": {"agree": 2, "disagree": 1}, "on_each_pair's_order": {"agree": 3, "disagree": 0}, "mean_difference": 0.2, "mean_absolute_difference_as_percent_of_the_mean_size": 30.2, "mean_absolute_difference_in_changes_between_members_as_percent_of_their_mean_size": 11.7}, "B2GP-PLYP-D3(BJ) against ωB97M-V": {"on_each_member's_sign": {"agree": 2, "disagree": 1}, "on_each_pair's_order": {"agree": 3, "disagree": 0}, "mean_difference": 0.297, "mean_absolute_difference_as_percent_of_the_mean_size": 44.7, "mean_absolute_difference_in_changes_between_members_as_percent_of_their_mean_size": 13.3}, "CCSD(T) against ωB97M-V": {"on_each_member's_sign": {"agree": 3, "disagree": 0}, "on_each_pair's_order": {"agree": 3, "disagree": 0}, "mean_difference": 0.0467, "mean_absolute_difference_as_percent_of_the_mean_size": 9.0, "mean_absolute_difference_in_changes_between_members_as_percent_of_their_mean_size": 9.6}}}, {"quantity": "the threshold at 0 K of dissociative ionisation, in eV", "methods_and_checks": ["A threshold is the least energy that an electron has to bring for the parts at rest, with no barrier or resonance calculated, and a negative one means that the step gives out energy. Single points in PySCF, in a triple-zeta basis with diffuse functions (quadruple zeta for CCSD(T)), on ωB97X-D3(BJ) structures, with a shared spin–orbit shift and, unless the value is vertical, zero-point energy. A member may never have been made. Each ion has the lowest form that any start reached. Other isomers weren't searched for, and may lie lower. The check that follows covers only the members that are marked as within it. On 16 measured thresholds of dissociative ionisation (of halomethanes, three hydrides and three carbonyls), ωB97M-V is off by a mean of 0.25 eV (2.1%), which passes the limit of 3% that was set beforehand, as do its trends."], "members": [{"member": "e⁻ + WCl2Br → WCl2⁺ + Br + 2 e⁻", "ωB97M-V": 11.78, "PBE0-D3(BJ)": 11.84, "r²SCAN-D4": 11.83, "B2GP-PLYP-D3(BJ)": 11.83, "CCSD(T)": 11.73}, {"member": "e⁻ + WCl2Br2 → WCl2Br⁺ + Br + 2 e⁻", "note": "The singlet of WCl2Br⁺ lies too close to its triplet to be sure of its spin.", "ωB97M-V": 11.34, "PBE0-D3(BJ)": 11.4, "r²SCAN-D4": 11.42, "B2GP-PLYP-D3(BJ)": 11.42, "CCSD(T)": 11.3}, {"member": "e⁻ + WCl2Br3 → WCl2Br2⁺ + Br + 2 e⁻", "ωB97M-V": 9.97, "PBE0-D3(BJ)": 10.04, "r²SCAN-D4": 10.04, "B2GP-PLYP-D3(BJ)": 10.06, "CCSD(T)": 10.0}], "agreement": {"margin": 0.05, "all methods": {"on_each_member's_sign": {"agree": 3, "disagree": 0}, "on_each_pair's_order": {"agree": 3, "disagree": 0}}, "PBE0-D3(BJ) against ωB97M-V": {"on_each_member's_sign": {"agree": 3, "disagree": 0}, "on_each_pair's_order": {"agree": 3, "disagree": 0}, "mean_difference": 0.0633, "mean_absolute_difference_as_percent_of_the_mean_size": 0.6, "mean_absolute_difference_in_changes_between_members_as_percent_of_their_mean_size": 0.6}, "r²SCAN-D4 against ωB97M-V": {"on_each_member's_sign": {"agree": 3, "disagree": 0}, "on_each_pair's_order": {"agree": 3, "disagree": 0}, "mean_difference": 0.0667, "mean_absolute_difference_as_percent_of_the_mean_size": 0.6, "mean_absolute_difference_in_changes_between_members_as_percent_of_their_mean_size": 1.7}, "B2GP-PLYP-D3(BJ) against ωB97M-V": {"on_each_member's_sign": {"agree": 3, "disagree": 0}, "on_each_pair's_order": {"agree": 3, "disagree": 0}, "mean_difference": 0.0733, "mean_absolute_difference_as_percent_of_the_mean_size": 0.7, "mean_absolute_difference_in_changes_between_members_as_percent_of_their_mean_size": 2.2}, "CCSD(T) against ωB97M-V": {"on_each_member's_sign": {"agree": 3, "disagree": 0}, "on_each_pair's_order": {"agree": 3, "disagree": 0}, "mean_difference": -0.02, "mean_absolute_difference_as_percent_of_the_mean_size": 0.4, "mean_absolute_difference_in_changes_between_members_as_percent_of_their_mean_size": 4.4}}}, {"quantity": "the threshold at 0 K of dissociative attachment, with the electron on what remains, in eV", "methods_and_checks": ["A threshold is the least energy that an electron has to bring for the parts at rest, with no barrier or resonance calculated, and a negative one means that the step gives out energy. Single points in PySCF, in a triple-zeta basis with diffuse functions (quadruple zeta for CCSD(T)), on ωB97X-D3(BJ) structures, with a shared spin–orbit shift and, unless the value is vertical, zero-point energy. A member may never have been made. Each ion has the lowest form that any start reached. Other isomers weren't searched for, and may lie lower. Thresholds of attachment aren't checked against measurements."], "members": [{"member": "e⁻ + WCl2Br → WCl2⁻ + Br", "note": "The methods disagree on the spin of WCl2⁻: the sextet is lower in PBE0-D3(BJ) and r²SCAN-D4, by up to 0.41 eV. The relaxed WCl2⁻ is taken as the quartet in every method. The spin–orbit shift, which is only rough for a transition metal's ions, is 0.37 eV for this value.", "ωB97M-V": 1.6, "PBE0-D3(BJ)": 2.04, "r²SCAN-D4": 2.26, "B2GP-PLYP-D3(BJ)": 1.89, "CCSD(T)": 1.68}, {"member": "e⁻ + WCl2Br2 → WCl2Br⁻ + Br", "ωB97M-V": 1.17, "PBE0-D3(BJ)": 1.4, "r²SCAN-D4": 1.64, "B2GP-PLYP-D3(BJ)": 1.58, "CCSD(T)": 1.21}, {"member": "e⁻ + WCl2Br3 → WCl2Br2⁻ + Br", "note": "CCSD(T) is unsure, since its triples move it by 0.64 eV for this value.", "ωB97M-V": -0.52, "PBE0-D3(BJ)": -0.07, "r²SCAN-D4": 0.22, "B2GP-PLYP-D3(BJ)": 0.16, "CCSD(T)": -0.28}], "agreement": {"margin": 0.05, "all methods": {"on_each_member's_sign": {"agree": 2, "disagree": 1}, "on_each_pair's_order": {"agree": 3, "disagree": 0}}, "PBE0-D3(BJ) against ωB97M-V": {"on_each_member's_sign": {"agree": 3, "disagree": 0}, "on_each_pair's_order": {"agree": 3, "disagree": 0}, "mean_difference": 0.373, "mean_absolute_difference_as_percent_of_the_mean_size": 34.0, "mean_absolute_difference_in_changes_between_members_as_percent_of_their_mean_size": 10.4}, "r²SCAN-D4 against ωB97M-V": {"on_each_member's_sign": {"agree": 2, "disagree": 1}, "on_each_pair's_order": {"agree": 3, "disagree": 0}, "mean_difference": 0.623, "mean_absolute_difference_as_percent_of_the_mean_size": 56.8, "mean_absolute_difference_in_changes_between_members_as_percent_of_their_mean_size": 12.7}, "B2GP-PLYP-D3(BJ) against ωB97M-V": {"on_each_member's_sign": {"agree": 2, "disagree": 1}, "on_each_pair's_order": {"agree": 3, "disagree": 0}, "mean_difference": 0.46, "mean_absolute_difference_as_percent_of_the_mean_size": 41.9, "mean_absolute_difference_in_changes_between_members_as_percent_of_their_mean_size": 18.4}, "CCSD(T) against ωB97M-V": {"on_each_member's_sign": {"agree": 3, "disagree": 0}, "on_each_pair's_order": {"agree": 3, "disagree": 0}, "mean_difference": 0.12, "mean_absolute_difference_as_percent_of_the_mean_size": 10.9, "mean_absolute_difference_in_changes_between_members_as_percent_of_their_mean_size": 9.4}}}]}